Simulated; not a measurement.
{"formula": "SrLaSbTe", "space_group": "R3m", "property": "point defect", "of": {"defect": "Zr on La's site"}, "method": {"name": "DD-RSH-CAM supercell at one k-point, with the atoms held where r²SCAN+rVV10 left them after a search in PBEsol, and corrected for its size", "program": "VASP 6.6.1, with our DFT code for the band gap and the permittivities, and pydefect 0.10.1 for the correction", "known_error": "Seventeen donors' levels were 0.19 eV from measured ones on average, but the six deeper than 0.1 eV were 0.4 off and the worst 1.7."}, "notes": ["Charges from +1 to −1 were calculated, in a supercell of 48 atoms whose images lie 12.4 Å apart. There, at one mean-value k-point, away from Γ, VASP relaxed ten defect structures with PBEsol, and then, with r²SCAN+rVV10, the best at each charge that the defect held. A relaxation stops, often at its first step in the second functional, once it is predicted to gain under 4 meV more in the first or 8 meV in the second, and that gain is counted. One that runs out of steps may have up to 50 meV left. The size correction (after Kumagai and Oba) uses a static permittivity of 14.7 to 19.0 by axis.", "VASP then ran DD-RSH-CAM on two of the defect's structures and on the perfect cell, with the atoms held. Those are the states that were stable in r²SCAN or might become so, with any other spin that lay lowest in PBEsol but that neither of the two could hold, and the hybrid hasn't tested any other charge. The valence-band top is the perfect cell's highest level, moved by r²SCAN's step from its k-point to the true top, and the gap of 0.9 eV is DD-RSH-CAM's by our DFT code. These values leave out spin–orbit coupling, which narrows the ground state's gap by 0.20 eV. DD-RSH-CAM's share of exact exchange falls from 100% at short range to 11% at long range, which is the inverse of the crystal's electronic permittivity, and is half way between at 0.4 Å.", "Only the nearest neighbours are listed, so longer bonds may be left out.", "A shallow level's depth isn't the hybrid's own, since the model takes its mass and permittivity from the study in r²SCAN.", "The remaining notes are on the crystal's structure and ground state.", "Without spin–orbit coupling, a narrow gap in r²SCAN+rVV10 of a compound of Sb, Te, Hg or Tl can be too wide as well as too narrow.", "With spin–orbit coupling a gap in r²SCAN+rVV10 is usually too narrow, so it needn't be nearer the real one than the gap without."], "caution": "Some of these results are doubtful; see the notes after them.", "structure": {"cell": {"a": 4.674, "c": 22.954}, "sites": [["Sr", "3a", 0, 0, 0], ["La", "3a", 0, 0, 0.4928], ["Sb", "3a", 0, 0, 0.7514], ["Te", "3a", 0, 0, 0.2448]], "relaxed_in": "r²SCAN+rVV10", "starting_structure": "a calculated one from the Alexandria database"}, "values": {"host_band_gap_eV": 0.93, "stable_charges": [1, 0], "transition_levels": [{"charges": "+1/0", "above_valence_band_eV": 0.91, "below_conduction_band_eV": 0.01, "kind": "shallow donor"}]}, "ground_state": {"method": "r²SCAN+rVV10", "program": "our DFT code", "energy_above_hull_meV_per_atom": 66, "magnetic_order": "none"}, "notes_on_the_results": {"notes": ["As the Fermi level rises through the gap, the defect's charge goes from +1 to 0. (+1/0) is shallow: no deeper state of its electron was found, and a hydrogen-like model with a calculated band mass of 0.32 free-electron masses binds it by roughly 0.014 eV. No negative state was found to be stable in the gap.", "Counting from the valence-band top, the study from r²SCAN+rVV10's energies, in HSE06's gap of 0.9 eV, has (+1/0) shallow, about 0.014 eV from the conduction-band bottom by a hydrogen-like model.", "At a charge of +1, it has 3 Sb at 2.91 Å and 3 Te at 3.20 Å, where La had 3 Sb at 3.20 Å and 3 Te at 3.34 Å.", "Where Zr has a partly filled d or f shell, its levels are less sure, since its structures and spins come from semilocal functionals, and a hybrid too can misplace such a shell. Much of the conduction-band bottom lies on La, whose 4f levels r²SCAN+rVV10 misplaces, so the defect's levels are less sure than usual. At a charge of −1 the extra electrons spread widely from each of the search's usual starting structures that settled in PBEsol, whose conduction band lies too low. So four distorted starting structures were relaxed again at a k-point where that band lies 0.23 eV higher. None gave a settled structure with those electrons localised in the gap. A DX centre isn't ruled out."]}, "run_times": {"this_property": ["Our DFT code, r²SCAN DFPT permittivity and Born charges with their ground state (4 atoms, 196 k-points, further k-points of its own for the field's response): 37 s on 4 vCPUs (AMD EPYC).", "Our DFT code, RPA@r²SCAN dielectric matrix at one q-point with its ground state (4 atoms, 4 k-points, 1,299 empty bands, 150 eV screening cutoff): 7 s on 16 vCPUs (Intel Xeon).", "Our DFT code, DD-RSH-CAM single point (4 atoms, 108 k-points): 59 s on 16 vCPUs (Intel Xeon).", "Our DFT code, r²SCAN single point, 2 runs (4 atoms): 5 s (64 k-points) and 9 s (256 k-points) on 4 vCPUs (AMD EPYC).", "Our DFT code, r²SCAN single point with band energies, 3 runs (4 atoms): from 6 s (108 k-points, bands at 4 k-points) to 13 s (196 k-points, bands at 98 k-points) on 4 vCPUs (AMD EPYC), summing to 27 s.", "Our DFT code, HSE06 single point (4 atoms, 108 k-points): 15 s on 16 vCPUs (AMD EPYC).", "Our DFT code, r²SCAN DFPT Γ-point phonons, permittivity and Born charges with their ground state (4 atoms, 196 k-points, further k-points of its own for the field's response): 38 s on 16 vCPUs (AMD EPYC).", "pydefect, finite-size charge corrections, 12 runs: 2 to 3 s each on 4 vCPUs, summing to 31 s.", "Its runs, timed or not, include those on the perfect crystal, and the semilocal search for the defect's structures."]}}